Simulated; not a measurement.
{"formula": "C4H14Al2N2O10P2", "space_group": "P2_1/c", "property": "band gap", "method": {"name": "HSE06, without phonons or spin–orbit coupling, but for the values that name the coupling", "program": "dft"}, "values": {"band_gap_eV": 7.16, "gap_type": "direct", "valence_top_at": "Γ", "conduction_bottom_at": "Γ", "least_direct_gap_eV": 7.16, "band_gap_with_spin_orbit_eV": 7.16}, "structure": {"cell": {"a": 8.64, "b": 6.878, "c": 9.423, "beta": 92.39}, "sites": [["N", "4e", 0.0132, 0.0484, 0.1474], ["H", "4e", 0.0044, 0.2487, 0.8999], ["H", "4e", 0.0555, 0.675, 0.3509], ["H", "4e", 0.0594, 0.0105, 0.2497], ["H", "4e", 0.1745, 0.1418, 0.8319], ["H", "4e", 0.2004, 0.2234, 0.0913], ["H", "4e", 0.2248, 0.5304, 0.562], ["H", "4e", 0.4431, 0.0936, 0.9042], ["Al", "4e", 0.463, 0.6416, 0.2224], ["C", "4e", 0.0799, 0.1213, 0.9034], ["C", "4e", 0.1431, 0.0905, 0.0536], ["P", "4e", 0.2929, 0.5989, 0.938], ["O", "4e", 0.1246, 0.606, 0.885], ["O", "4e", 0.3003, 0.5991, 0.1023], ["O", "4e", 0.3707, 0.0868, 0.3842], ["O", "4e", 0.3806, 0.7188, 0.3881], ["O", "4e", 0.4906, 0.0977, 0.8135]], "relaxed_in": "r²SCAN+rVV10", "starting_structure": "a measured one from the Crystallography Open Database"}, "ground_state": {"method": "r²SCAN+rVV10", "program": "dft", "energy_above_hull_meV_per_atom": 71, "band_gap_eV": 5.93, "magnetic_order": "none"}, "notes_on_the_results": {"notes": ["Spin–orbit coupling doesn't change the gap in r²SCAN on this structure, and so is taken not to change HSE06's."], "on_the_method": {"known_error": "In our tests on 19 crystals other than halides to which it gave over 6 eV, HSE06 missed the measured gap, mostly an edge of absorption, by 0.65 eV on average, and was usually too narrow."}}, "run_times": {"this_property": ["HSE06 single point with band energies (68 atoms, 12 k-points, bands at 6 k-points): 49 s on 16 vCPUs (AMD EPYC).", "r²SCAN single point, 2 runs (68 atoms): 9 s (16 k-points) and 20 s (72 k-points) on 16 vCPUs (AMD EPYC).", "r²SCAN single point with band energies, 2 runs (68 atoms, 16 k-points): 10 s (bands at 5 k-points) and 21 s (bands at 54 k-points) on 16 vCPUs (AMD EPYC).", "r²SCAN+SOC single point with band energies (68 atoms, 16 k-points, with a search for the band edges over many further k-points): 46 s on 16 vCPUs (AMD EPYC).", "Together these used 41 vCPU-minutes.", "Of these, the runs added for a study of the band edges with spin–orbit coupling (methods run: r²SCAN, r²SCAN+SOC) used 28 vCPU-minutes.", "A calculation may also rest on runs that weren't added for it."]}}